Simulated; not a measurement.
{"formula": "Ba4Zr3S10", "space_group": "I4/mmm", "property": "surface energy and band edges", "of": {"face": "(1 0 1)", "terminations": ["half a plane of Ba, with S at 0.34 Å, Ba at 0.67 Å, S at 1.03 Å, Ba at 1.33 Å and S at 1.76 Å beneath it as cut", "half a plane of Ba, with S at 0.35 Å, Ba at 0.65 Å and S at 1.08 Å beneath it as cut"]}, "method": {"name": "r²SCAN+rVV10 on a slab", "program": "dft"}, "notes": ["The cut leaves half of one plane on each side, and a face that ends in a whole plane can have very different values.", "The cut breaks 17.8 Ba–S (3.31 to 3.57 Å) and 3.3 Zr–S (2.50 Å) bonds per nm², for the two new faces together.", "The slab's two sides differ, so its energy and stress are their means, and any pair of numbers is in the order of the terminations.", "The slab is bare and stoichiometric. A learned potential (PET-OMat) chose its cut and starting positions, from which r²SCAN+rVV10 relaxed it, with its middle held."], "caution": "Some of these results are doubtful; see the notes after them.", "values": {"mean_surface_energy_J_per_m2": null, "ionisation_energy_eV": null, "electron_affinity_eV": null}, "structure": {"cell": {"a": 5.001, "c": 35.61}, "sites": [["Ba", "4e", 0, 0, 0.3001], ["Ba", "4e", 0, 0, 0.4322], ["Zr", "2a", 0, 0, 0], ["Zr", "4e", 0, 0, 0.143], ["S", "4c", 0, 0.5, 0], ["S", "4e", 0, 0, 0.0705], ["S", "4e", 0, 0, 0.2132], ["S", "8g", 0, 0.5, 0.1392]], "relaxed_in": "r²SCAN+rVV10", "starting_structure": "a calculated one from the Materials Project", "slab": {"atoms": 170, "thickness_A": 24.8, "surface_cell": {"a": 10.0, "b": 18.15, "gamma": 97.9}}}, "ground_state": {"method": "r²SCAN+rVV10", "program": "dft", "energy_above_hull_meV_per_atom": 13, "magnetic_order": "none"}, "notes_on_the_results": {"notes": ["More than 3.5 Å below the face, neighbouring atoms move 0.6 Å against each other as the slab relaxes, so it may no longer be a piece of this crystal. So its figures are unreliable, and none is given as a value.", "The remaining notes are on the crystal's structure and ground state.", "At its size, the gap in r²SCAN+rVV10 is typically 20 to 40% too narrow, by our tests, and can be under half the real one."], "on_the_method": {"known_error": "None applies, since it gives no value."}}, "run_times": {"this_property": ["The learned potential PET-OMat, first guess at the structure, which DFT may not use (17 atoms): 12 s on 4 vCPUs (AMD EPYC).", "The learned potential PET-OMat, screening and relaxations of candidate slabs, 4 runs: from 82 s (at most 128 atoms, 1 face) to 5.9 min (at most 128 atoms, 12 faces) on 16 vCPUs, summing to 17 min.", "r²SCAN+rVV10 relaxation in a fixed cell, 8 runs (cell with vacuum): from 14 s (34 atoms, 25 k-points, 3 steps) to 9.4 min (170 atoms, 6 k-points, 7 steps) on 16 vCPUs (AMD EPYC), summing to 26 min.", "r²SCAN+rVV10 single point, 3 runs (17 atoms): from 17 s (16 k-points, cell with vacuum) to 31 s (72 k-points) on 4 vCPUs (AMD EPYC), summing to 77 s.", "r²SCAN+rVV10 single point, 11 runs: from 18 s (34 atoms, 36 k-points, cell with vacuum) to 6.0 min (170 atoms, 6 k-points, cell with vacuum) on 16 vCPUs, summing to 27 min.", "r²SCAN+rVV10 single point with band energies, 4 runs (cell with vacuum): from 49 s (34 atoms, 36 k-points, bands at 17 k-points) to 9.8 min (170 atoms, 6 k-points, bands at 10 k-points) on 16 vCPUs (AMD EPYC), summing to 20 min.", "r²SCAN+rVV10 single point with band energies (17 atoms, 49 k-points, bands at 1 k-point): 17 s on 4 vCPUs (AMD EPYC).", "HSE06 single point with band energies, 2 runs (17 atoms, 49 k-points, bands at 1 k-point): 33 to 43 s each on 16 vCPUs (AMD EPYC).", "HSE06 single point (17 atoms, 16 k-points, cell with vacuum): 2.0 min on 16 vCPUs (AMD EPYC).", "HSE06 single point (85 atoms, 4 k-points, cell with vacuum): 1.8 h on 32 vCPUs (Intel Xeon).", "Together these used 83 vCPU-hours.", "These runs were for 4 cuts of its faces together."]}}